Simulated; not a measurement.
{"material": "amorphous SiO₂/largely crystalline HfO₂ with an oxide layer of 50% Pb and 50% Ti", "family": "dipole layers between amorphous silica and largely crystalline hafnia", "design": {"dopant": "Ti", "codopant": "Pb", "share": 50}, "added_cations_1e14_per_cm2": {"Pb": 3.63, "Ti": 3.63}, "method": "Learned potentials made this structure. NEP89 quenched the two films, and PET-MAD relaxed them, and then, with every mass set to 25 u, melted the middle of the stack at 5000 K, held it at 3200 K for 4.5 ps, cooled it to 1400 K in 9 ps and then to 100 K, and relaxed it. r²SCAN at 500 eV (PAW, Γ point, dipole correction) then relaxed it for up to 12 steps, towards 0.12 eV/Å. Atoms tagged 0 stayed where the potentials put them, and those tagged 2 moved as one body. The undoped stacks' and crystalline oxides' values were calculated beforehand in the DFT code, with the same PAW files. A threshold shift is the vacuum step of a blank, which is the same stack with a layer of HfO₂, less this stack's.", "check_against_measurements": "This method missed its check: for six elements, differences between mean shifts were 0.32 V off, where 0.25 was allowed and predicting no change gives 0.44. That supports a large change's direction, and not its size. The other quantities are unchecked. No measured shift was compared for Pb. Measured with Ti alone, in other stacks: about +0.25 V for 1 nm of its oxide (Maeng et al., Applied Physics Letters 96, 082905, 2010).", "limits": "There is no silicon channel, gate metal or fixed charge, and the layer was put at the interface by hand. The potentials have no explicit long-range electrostatics. PET-MAD's energies favour large dipoles more than r²SCAN's do, so it probably exaggerates differences between layers. The slab's free faces can set its gap. The melt's height is fixed by an assumed volume for each oxide, which the added thickness mostly repeats.", "note": "This is one small glass. Its step scatters from glass to glass by 0.6 to 1.2 V, depending on the layer, so only the mean of many is a prediction. A state's shares are as the DFT code divides it among the atoms, and another division would give other shares.", "zero_of_the_shifts": "The blank only adds HfO₂ to HfO₂, which should shift nothing, yet its vacuum step lies 0.26 ± 0.05 V from that of the stack with no layer, for an unknown cause. So the zero of these shifts is unsure by about that much, and those from the blank were mostly more negative than the measured ones.", "threshold_shift_of_all_cells_V": {"mean": -0.456, "standard_error": 0.061, "cells": 127, "mean_from_the_stack_with_no_layer": -0.196}, "r2SCAN": {"vacuum_step_hafnia_less_silica_eV": -1.524, "slab_gap_eV": 2.884, "highest_filled_state_shares": {"Si": 0.02, "O": 0.85, "Hf": 0.01, "Pb": 0.1, "Ti": 0.02}, "lowest_empty_state_shares": {"Si": 0.0, "O": 0.22, "Hf": 0.06, "Pb": 0.0, "Ti": 0.72}, "threshold_shift_V": 0.257, "largest_force_left_eV_per_angstrom": 0.104, "dopants": {"Pb": {"effective_coordination_number": 4.12, "oxygen_bond_angstrom": 2.414, "share_of_its_oxygens_on_Si": 0.31, "share_of_its_oxygens_on_Hf": 0.88}, "Ti": {"effective_coordination_number": 4.73, "oxygen_bond_angstrom": 1.902, "share_of_its_oxygens_on_Si": 0.53, "share_of_its_oxygens_on_Hf": 0.53}}, "Si_O_Si_bridges": 39, "oxygens_on_one_Si": 18, "O_O_bonds": 0}, "structure_from_the_learned_potentials": {"cell_angstrom": [10.5, 10.5, 29.0], "elements": "Si O Si O O O O O O Si O O Si O O O Si O O O Si O O O Si O O O O O Si O Si Si Si Si Si Si O O O O O Si Si O O O Si O O Si O Si Si O O Si O Si O O O O Si O O O O O Si O O O O Hf O O O O Hf O O Hf O Hf Hf O O O O O Hf O Hf O Hf O Hf Hf Hf O Hf O Hf O Hf O Hf O O Hf O O Hf O Hf O O O O O O Hf Hf Hf Hf O O O O Hf O O O O O O O O O Hf O O Pb O O O O O O Ti O O O O Ti Pb Pb Ti O O Ti Pb", "tags": "11010110011110111000000011111010111100011100100100101001100110111001000112222112122212121111211211121212221122211211221112111221122222221111221211111111111111111111", "positions_angstrom": [[6.391, 6.055, 14.512], [7.072, 6.236, 12.982], [9.562, 9.841, 6.382], [5.819, 9.709, 17.083], [8.583, 8.67, 5.774], [6.872, 8.878, 12.9], [2.178, 5.427, 14.816], [3.155, 3.699, 7.937], [9.185, 4.072, 5.677], [2.296, 6.513, 10.632], [1.398, 10.407, 9.503], [0.245, 0.491, 15.567], [7.896, 8.005, 9.57], [2.905, 9.26, 7.67], [3.883, 10.207, 10.153], [6.42, 2.923, 10.255], [2.686, 9.441, 9.298], [1.441, 1.63, 7.373], [7.373, 2.01, 5.857], [2.531, 6.176, 7.387], [7.741, 3.559, 6.308], [5.068, 5.57, 7.667], [2.299, 7.861, 5.446], [6.284, 1.317, 8.128], [1.128, 1.198, 10.452], [9.198, 4.835, 11.68], [8.969, 6.806, 9.711], [8.459, 9.471, 10.095], [7.466, 4.978, 15.093], [8.574, 0.166, 7.399], [6.463, 2.179, 11.716], [7.752, 3.458, 7.964], [3.762, 0.52, 11.589], [7.21, 2.368, 8.988], [8.694, 0.505, 10.621], [6.435, 7.509, 12.136], [7.122, 0.737, 6.872], [2.515, 6.272, 5.769], [0.587, 4.054, 7.393], [2.305, 1.267, 11.583], [7.449, 1.634, 16.498], [3.36, 5.592, 9.785], [2.121, 0.061, 5.469], [1.067, 1.28, 5.804], [6.713, 0.228, 16.086], [4.037, 5.784, 5.292], [10.129, 0.573, 5.469], [2.44, 8.018, 10.026], [3.575, 5.255, 8.221], [0.416, 9.106, 6.894], [9.744, 7.39, 12.122], [7.108, 8.424, 6.473], [7.988, 9.749, 15.868], [5.492, 5.781, 6.106], [1.964, 9.177, 6.344], [7.544, 0.926, 11.706], [3.782, 10.043, 12.875], [1.657, 3.068, 8.109], [7.347, 8.009, 8.032], [9.804, 6.245, 11.023], [6.653, 7.569, 10.557], [6.373, 9.893, 6.314], [2.599, 6.395, 12.223], [0.795, 5.944, 10.432], [0.699, 6.198, 14.882], [0.985, 2.749, 5.095], [1.237, 5.369, 5.221], [8.552, 1.618, 9.473], [6.233, 7.219, 5.84], [6.572, 4.59, 5.78], [0.334, 4.105, 5.792], [6.958, 3.299, 12.762], [0.529, 6.564, 20.097], [2.319, 8.162, 22.085], [0.556, 3.228, 23.9], [4.068, 7.048, 22.372], [5.813, 5.642, 21.886], [0.597, 1.61, 20.248], [4.068, 7.004, 20.309], [7.572, 0.422, 23.837], [5.801, 5.995, 19.682], [4.064, 3.232, 23.898], [0.562, 0.419, 23.843], [4.061, 1.797, 22.373], [2.825, 6.791, 17.808], [0.568, 7.045, 22.378], [7.679, 2.764, 18.452], [7.56, 3.231, 23.896], [7.823, 1.528, 20.093], [4.965, 1.578, 11.864], [1.79, 4.335, 18.553], [5.778, 7.276, 18.079], [9.31, 4.381, 23.473], [8.933, 3.71, 16.953], [0.484, 2.749, 18.592], [2.306, 0.385, 21.888], [9.391, 0.078, 19.686], [2.302, 1.595, 18.238], [7.494, 8.122, 17.091], [2.31, 4.38, 23.473], [2.322, 0.193, 19.755], [5.812, 2.913, 22.078], [2.468, 5.984, 19.628], [4.06, 5.672, 23.839], [0.558, 1.795, 22.371], [4.074, 8.48, 23.9], [9.17, 5.76, 19.733], [9.225, 2.794, 14.06], [5.813, 4.382, 23.467], [7.567, 8.481, 23.898], [5.818, 8.165, 22.076], [5.14, 9.158, 13.974], [8.277, 9.283, 18.68], [9.311, 5.641, 21.892], [3.983, 2.865, 18.636], [0.438, 5.831, 16.508], [9.321, 9.633, 23.469], [9.321, 8.163, 22.084], [3.903, 1.576, 20.254], [3.668, 9.412, 19.038], [5.75, 2.143, 18.328], [0.572, 8.478, 23.905], [0.899, 3.04, 16.411], [3.973, 8.358, 17.322], [9.448, 2.003, 15.822], [7.563, 1.797, 22.367], [5.821, 9.63, 23.468], [9.587, 3.852, 19.475], [6.281, 7.46, 15.324], [5.815, 0.388, 21.886], [7.559, 5.674, 23.845], [7.568, 7.048, 22.372], [4.064, 0.422, 23.841], [2.309, 2.909, 22.088], [9.316, 0.388, 21.881], [2.304, 5.637, 21.89], [7.058, 4.502, 19.187], [3.8, 7.944, 14.994], [9.55, 1.387, 18.062], [2.598, 9.629, 16.618], [0.562, 5.67, 23.85], [2.319, 9.63, 23.473], [7.555, 6.872, 20.32], [9.31, 2.915, 22.08], [9.402, 8.873, 13.635], [0.644, 9.644, 19.425], [8.579, 6.393, 17.884], [4.188, 4.625, 19.521], [1.241, 2.62, 9.637], [4.902, 5.428, 14.302], [0.847, 7.756, 14.612], [2.05, 4.485, 16.591], [8.793, 7.323, 15.67], [5.728, 0.378, 14.827], [3.59, 3.643, 16.726], [4.871, 7.484, 12.619], [8.471, 4.268, 13.26], [0.453, 8.906, 16.75], [5.861, 10.33, 19.614], [9.004, 5.559, 16.203], [10.205, 0.808, 11.181], [9.926, 5.355, 14.329], [3.55, 6.53, 13.788], [2.422, 1.07, 15.535]]}, "structure_after_r2SCAN": {"cell_angstrom": [10.5, 10.5, 29.0], "elements": "Si O Si O O O O O O Si O O Si O O O Si O O O Si O O O Si O O O O O Si O Si Si Si Si Si Si O O O O O Si Si O O O Si O O Si O Si Si O O Si O Si O O O O Si O O O O O Si O O O O Hf O O O O Hf O O Hf O Hf Hf O O O O O Hf O Hf O Hf O Hf Hf Hf O Hf O Hf O Hf O Hf O O Hf O O Hf O Hf O O O O O O Hf Hf Hf Hf O O O O Hf O O O O O O O O O Hf O O Pb O O O O O O Ti O O O O Ti Pb Pb Ti O O Ti Pb", "tags": "11010110011110111000000011111010111100011100100100101001100110111001000112222112122212121111211211121212221122211211221112111221122222221111221211111111111111111111", "positions_angstrom": [[6.431, 6.065, 14.439], [7.118, 6.207, 12.909], [9.562, 9.841, 6.382], [5.876, 9.808, 16.851], [8.583, 8.67, 5.774], [6.952, 8.858, 12.783], [2.197, 5.475, 14.652], [3.155, 3.699, 7.937], [9.185, 4.072, 5.677], [2.315, 6.53, 10.591], [1.394, 10.411, 9.498], [0.323, 0.57, 15.392], [7.944, 8.011, 9.533], [2.905, 9.26, 7.67], [3.891, 10.226, 10.115], [6.413, 2.934, 10.238], [2.686, 9.456, 9.283], [1.441, 1.63, 7.373], [7.373, 2.01, 5.857], [2.531, 6.176, 7.387], [7.741, 3.559, 6.308], [5.068, 5.57, 7.667], [2.299, 7.861, 5.446], [6.284, 1.317, 8.128], [1.128, 1.198, 10.45], [9.183, 4.846, 11.549], [9.063, 6.852, 9.611], [8.449, 9.483, 10.095], [7.513, 5.004, 15.021], [8.574, 0.166, 7.399], [6.451, 2.204, 11.701], [7.752, 3.458, 7.964], [3.775, 0.521, 11.555], [7.208, 2.37, 8.981], [8.688, 0.519, 10.614], [6.501, 7.478, 12.057], [7.122, 0.737, 6.872], [2.515, 6.272, 5.769], [0.587, 4.054, 7.393], [2.304, 1.238, 11.585], [7.503, 1.732, 16.312], [3.398, 5.611, 9.782], [2.121, 0.061, 5.469], [1.067, 1.28, 5.804], [6.794, 0.325, 15.87], [4.037, 5.784, 5.292], [10.129, 0.573, 5.469], [2.434, 8.034, 10.0], [3.575, 5.255, 8.221], [0.416, 9.106, 6.894], [9.777, 7.366, 12.041], [7.108, 8.424, 6.473], [8.078, 9.844, 15.696], [5.492, 5.781, 6.106], [1.964, 9.177, 6.344], [7.535, 0.955, 11.692], [3.837, 10.016, 12.816], [1.657, 3.068, 8.109], [7.347, 8.009, 8.032], [9.842, 6.24, 10.925], [6.719, 7.493, 10.488], [6.373, 9.893, 6.314], [2.604, 6.466, 12.179], [0.839, 5.911, 10.376], [0.731, 6.266, 14.709], [0.985, 2.749, 5.095], [1.237, 5.369, 5.221], [8.552, 1.624, 9.464], [6.233, 7.219, 5.84], [6.572, 4.59, 5.78], [0.334, 4.105, 5.792], [6.941, 3.341, 12.73], [0.571, 6.671, 19.932], [2.358, 8.262, 21.903], [0.595, 3.328, 23.718], [4.107, 7.148, 22.19], [5.853, 5.742, 21.704], [0.638, 1.728, 20.067], [4.11, 7.11, 20.126], [7.612, 0.522, 23.655], [5.849, 6.101, 19.508], [4.103, 3.332, 23.716], [0.602, 0.52, 23.661], [4.101, 1.897, 22.192], [2.844, 6.929, 17.641], [0.607, 7.145, 22.196], [7.718, 2.878, 18.263], [7.599, 3.331, 23.714], [7.858, 1.641, 19.906], [4.95, 1.606, 11.833], [1.829, 4.442, 18.37], [5.832, 7.397, 17.916], [9.35, 4.481, 23.291], [9.04, 3.784, 16.81], [0.511, 2.866, 18.4], [2.346, 0.485, 21.706], [9.441, 0.192, 19.504], [2.345, 1.713, 18.062], [7.574, 8.23, 16.94], [2.349, 4.48, 23.291], [2.357, 0.326, 19.576], [5.851, 3.013, 21.896], [2.512, 6.092, 19.44], [4.1, 5.772, 23.658], [0.597, 1.895, 22.189], [4.114, 8.58, 23.718], [9.227, 5.862, 19.571], [9.28, 2.867, 13.903], [5.852, 4.482, 23.285], [7.607, 8.581, 23.716], [5.858, 8.265, 21.895], [5.248, 9.167, 13.889], [8.322, 9.403, 18.514], [9.35, 5.741, 21.71], [4.014, 2.981, 18.454], [0.488, 5.923, 16.342], [9.36, 9.733, 23.287], [9.361, 8.263, 21.903], [3.953, 1.689, 20.076], [3.7, 9.538, 18.863], [5.78, 2.259, 18.139], [0.612, 8.578, 23.724], [0.948, 3.113, 16.232], [4.04, 8.461, 17.18], [9.522, 2.064, 15.654], [7.603, 1.897, 22.185], [5.86, 9.73, 23.286], [9.622, 3.955, 19.313], [6.345, 7.507, 15.188], [5.855, 0.488, 21.704], [7.598, 5.774, 23.663], [7.607, 7.148, 22.19], [4.104, 0.522, 23.66], [2.348, 3.009, 21.906], [9.356, 0.488, 21.7], [2.344, 5.737, 21.708], [7.085, 4.611, 18.976], [3.861, 7.973, 14.892], [9.6, 1.476, 17.878], [2.712, 9.756, 16.412], [0.601, 5.77, 23.668], [2.359, 9.731, 23.292], [7.602, 6.966, 20.144], [9.349, 3.015, 21.898], [9.484, 8.943, 13.473], [0.69, 9.77, 19.201], [8.63, 6.494, 17.729], [4.221, 4.736, 19.341], [1.248, 2.62, 9.64], [4.944, 5.443, 14.251], [0.91, 7.823, 14.444], [2.091, 4.555, 16.409], [8.85, 7.403, 15.521], [5.851, 0.45, 14.579], [3.646, 3.76, 16.559], [4.941, 7.474, 12.54], [8.473, 4.32, 13.145], [0.569, 9.0, 16.584], [5.901, 10.512, 19.402], [9.063, 5.643, 16.066], [10.202, 0.811, 11.172], [9.949, 5.423, 14.186], [3.607, 6.565, 13.707], [2.504, 1.155, 15.275]]}, "run_times": ["melt and quench of 2 cells with the learned potential PET-MAD, 64 runs (164 atoms): 3,334 to 6,077 s each on 4 vCPUs (AMD EPYC).", "r²SCAN relaxation, 127 runs (164 atoms): 115 to 1,108 s each on 16 vCPUs (AMD EPYC, Intel Xeon).", "HSE06 single point, 4 runs (164 atoms): 477 to 693 s each on 16 vCPUs (AMD EPYC)."]}